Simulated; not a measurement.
{"formula": "Li2GeO3", "space_group": "Cmc2_1", "property": "point defect", "of": {"defect": "interstitial O"}, "method": {"name": "r²SCAN supercell at one k-point, searched from several starting structures in PBEsol, corrected for its size, and set against HSE06's band edges", "program": "VASP 6.6.1, with our DFT code for the band edges and the permittivity, and pydefect 0.10.1 for the correction"}, "notes": ["Charges from +2 to −2 were calculated, in a supercell of 72 atoms whose images lie 9.6 Å apart. There, at one mean-value k-point, away from Γ, VASP relaxed 16 defect structures with PBEsol, and then, with r²SCAN, the best at each charge that the defect held. A relaxation stops, often at its first step in the second functional, once it is predicted to gain under 4 meV more in the first or 8 meV in the second, and that gain is counted. One that runs out of steps may have up to 50 meV left. The size correction (after Kumagai and Oba) uses a static permittivity of 5.8 to 7.5 by axis.", "The remaining notes are on the crystal's structure and ground state.", "The gap in r²SCAN is typically 20 to 30% too narrow, by our tests."], "caution": "The crystal's structure or ground state is in some doubt; see the notes after the results.", "structure": {"cell": {"a": 9.583, "b": 5.449, "c": 4.852}, "sites": [["Li", "8b", 0.1755, 0.158, 0], ["Ge", "4a", 0, 0.3209, 0.4912], ["O", "4a", 0, 0.3655, 0.8621], ["O", "8b", 0.1532, 0.1813, 0.3974]], "relaxed_in": "r²SCAN", "starting_structure": "a measured one from the Crystallography Open Database"}, "values": {"host_band_gap_eV": 5.67, "stable_charges": [2, 1, 0, -1, -2], "transition_levels": [{"charges": "+2/+1", "above_valence_band_eV": 0.36, "below_conduction_band_eV": 5.31}, {"charges": "+1/0", "above_valence_band_eV": 1.19, "below_conduction_band_eV": 4.48}, {"charges": "0/-1", "above_valence_band_eV": 3.23, "below_conduction_band_eV": 2.44}, {"charges": "-1/-2", "above_valence_band_eV": 3.57, "below_conduction_band_eV": 2.1}], "formation_energy_with_fermi_level_at_valence_band_top_eV": {"+2": 1.55, "+1": 1.91, "0": 3.1, "-1": 6.34, "-2": 9.91}, "formation_energy_with_fermi_level_in_mid_gap_eV": 3.1, "growth_for_these_energies": {"favours_the_defect": "most", "chemical_potentials_from_elements_at_0_K_eV": {"O": -1.1}, "in_equilibrium_with": ["O₂ gas at 1000 K and 1 bar"]}, "opposite_growth": {"chemical_potentials_from_elements_at_0_K_eV": {"O": -3.1}, "in_equilibrium_with": ["elemental Ge", "solid Li₄GeO₄ from the Materials Project"], "adds_to_formation_energy_eV": 2.0}, "unpaired_electrons": {"+2": 0, "+1": 1, "0": 0, "-1": 1, "-2": 0}, "capture_of_a_carrier": {"charge_before": -1, "captures": "hole", "zero_phonon_line_eV": 3.24, "relaxation_energy_eV": 2.25, "mean_phonon_energy_meV": 27, "huang_rhys_factor": 84.6, "classical_barrier_to_nonradiative_capture_eV": 0.11, "emission_peak_if_radiative_eV": 0.99, "emission_width_at_300_K_eV": 0.84}}, "ground_state": {"method": "r²SCAN", "program": "our DFT code", "energy_above_hull_meV_per_atom": 5, "magnetic_order": "none"}, "notes_on_the_results": {"notes": ["Aligned by the mean electrostatic potential, HSE06's valence-band top lies 0.84 eV below r²SCAN's, and its conduction-band bottom 0.35 eV above r²SCAN's, whose gap is 4.48 eV with the supercell's settings. Unless it is said below, a deep level stays put while those edges move, so its depth changes by that edge's shift.", "At a charge of −2, it has 2 Ge at 1.86 Å and 2 Li at 1.90 Å. At a charge of −1, with one unpaired electron and 86% of the atoms' spin on two O, it has 2 Li at 1.89 to 2.20 Å, 2 Ge at 1.89 to 2.09 Å and 1 O at 2.14 Å, and one O atom has moved 0.8 Å away from it. At a charge of 0, it has 1 O at 1.55 Å and 1 Ge at 1.88 Å, and one O atom has moved 0.7 Å away from it. At a charge of +1, with one unpaired electron and 80% of the atoms' spin on two O, it has 1 O at 1.38 Å, and one Li atom has moved 0.7 Å away from it. At a charge of +2, it has 2 O at 1.45 to 1.53 Å, and one Li atom has moved 1.0 Å away from it.", "From its element at 0 K, whatever else that would form, it costs 1.10 eV less.", "At a charge of −1 the defect can capture a hole from the valence-band top, which frees 3.24 eV. The atoms then move, by 4.5 amu^½ Å in mass-weighted distance, and give 2.25 eV to phonons, so the emission peaks at 0.99 eV. Of that relaxation, 0.34 eV is the correction for the cell's size, mostly for the ions' polarisation beyond it. The motion and its forces are only those within the cell. By the forces that set off that motion, the phonons' mean energy is 27 meV, and so the Huang–Rhys factor is 85. That makes the band 0.58 eV wide at half its height in the cold, and 0.84 eV at 300 K. The two states' parabolas cross 0.11 eV up, which is the classical barrier to capture without light. Any error in HSE06's gap passes into these energies. Stiff modes rule the phonons' mean energy, so the Huang–Rhys factor is a lower bound. The hole is taken from its band's edge, though by this method it first traps itself in this crystal, by 0.90 eV, which would lower the zero-phonon line by as much. In our tests in GaN, this method's emission peaks were 0.15 to 0.9 eV too low.", "O₂ is taken as no richer than at 1000 K and 1 bar, and all else is at 0 K. With the Fermi level less than 0.71 eV below the conduction-band bottom its energy is below zero, so it would form until it had pushed the Fermi level back.", "The size correction reaches 1.5 eV, so the energy at a charge of +2 is less sure. The level (+2/+1) lies inside r²SCAN's own valence band, and would leave the gap if it moved with that edge to HSE06's. By this method, the last hole at a charge of +2 is bound hardly more deeply, if at all, than one that traps itself in the perfect crystal, which gains 0.90 eV with its self-interaction avoided. So it may belong or pass to the host, and that charge may not be stable. Each charge's spin was chosen at a k-point that splits degenerate levels, and in PBEsol unless another came close there, so a higher one may be the true one. Only its likeliest places were calculated, so a lower one may have been missed. Only the nearest neighbours are listed, so longer bonds may be left out. HSE06 often makes so wide a gap too narrow, by a few tenths of an eV or, in the widest, by over 2 eV, so levels may lie further from one edge or both than is given, and one just inside the true gap may be missed. The edges' error also passes into the formation energies of charged states, and of those with a shallow or localised carrier.", "The remaining notes are on the crystal's structure and ground state.", "The crystal lies 5 meV per atom above another structure of this formula, one built by analogy with a form of Li₂SnO₃, in space group C2/c."], "on_the_method": {"known_error": "This sort of defect wasn't checked systematically, but donors' levels deeper than 0.1 eV were 0.4 eV from measured ones on average, and anion vacancies' 0.6 eV; formation energies were 0.5 eV off for Schottky and Frenkel pairs, nearly all in halides, and a like calculation of neutral oxygen vacancies was 0.8 eV off."}}, "run_times": {"this_property": ["Our DFT code, r²SCAN single point (12 atoms, 96 k-points): 5 s on 4 vCPUs (Intel Xeon 6975P-C).", "Our DFT code, HSE06 single point with band energies (12 atoms, 48 k-points, bands at 3 k-points): 31 s on 16 vCPUs (AMD EPYC).", "Our DFT code, r²SCAN single point with band energies (12 atoms, 162 k-points, bands at 4 k-points): 13 s on 4 vCPUs (AMD EPYC).", "Our DFT code, r²SCAN DFPT Γ-point phonons, permittivity and Born charges with their ground state (12 atoms, 96 k-points, further k-points of its own for the field's response): 35 s on 4 vCPUs (AMD EPYC 9R45).", "pydefect, finite-size charge corrections, 16 runs: 2 to 4 s each on 4 vCPUs, summing to 46 s.", "Its runs, timed or not, include those on the perfect crystal, and any on an element, but not those behind its hull of competing phases."]}}